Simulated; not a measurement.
{"formula": "Ba3H5I", "space_group": "Cmcm", "property": "relaxed structure and formation energy", "method": {"name": "r²SCAN", "program": "dft", "known_error": "On compounds other than oxides and halides in our tests, it missed measured formation enthalpies by 0.06 eV per atom and volumes by 1.6% on average. Its competing phases and elements may have used any of our builds. Put on one zero, their energies agreed within 0.13 meV per atom in nine of ten, but about one magnetic run in fifty ended in another state."}, "notes": ["A learned potential took the relaxation's first steps, and DFT finished it. No distortion of lower symmetry was looked for, except any that an order of spins or orbitals brings, so the crystal may be unstable against one.", "The values with spin–orbit coupling rest on a further run, with no atom moved. All the others leave it out.", "The hull is built from a list of measured and predicted phases of these elements, in the same method. Most of those were relaxed by a learned potential and then loosely by DFT, which in a few left the potential's cell as it was.", "The formation energy leaves out zero-point energy, which matters with so much hydrogen.", "A label such as Ba1 counts that element's sites, in the structure's order.", "The formation energy is relative to bcc Ba, H₂ molecules and solid I₂.", "Our list of phases has no other structure of this formula, so none was compared.", "The gap in r²SCAN is typically 20 to 30% too narrow, by our tests."], "structure": {"cell": {"a": 4.371, "b": 14.121, "c": 12.807}, "sites": [["Ba", "4c", 0, 0.0897, 0.25], ["Ba", "8f", 0, 0.3762, 0.0351], ["H", "4a", 0, 0, 0], ["H", "8f", 0, 0.1911, 0.0648], ["H", "8f", 0, 0.4617, 0.6443], ["I", "4c", 0, 0.8138, 0.25]], "relaxed_in": "r²SCAN", "before_relaxation": {"source": "a calculated one from the Alexandria database", "space_group": "Cmcm", "cell": {"a": 4.373, "b": 14.167, "c": 12.782}, "sites": [["Ba", "4c", 0, 0.0889, 0.25], ["Ba", "8f", 0, 0.3757, 0.0355], ["H", "4a", 0, 0, 0], ["H", "8f", 0, 0.1907, 0.0652], ["H", "8f", 0, 0.4625, 0.6442], ["I", "4c", 0, 0.813, 0.25]]}}, "values": {"formation_energy_eV_per_atom": -0.906, "energy_above_hull_meV_per_atom": 11, "cohesive_energy_eV_per_atom": 3.02, "band_gap_eV": 2.99, "gap_is_direct": false, "least_direct_gap_eV": 3.16, "density_g_per_cm3": 4.57, "volume_Å3_per_atom": 21.96, "magnetic_order": "none", "formation_energy_with_spin_orbit_eV_per_atom": -0.903, "band_gap_with_spin_orbit_eV": 2.99, "least_direct_gap_with_spin_orbit_eV": 3.16, "dimensions_of_bonding": 3, "is_polar": false, "nearest_neighbours_Å": {"Ba–H": 2.6, "H–H": 2.82, "Ba–I": 3.62}, "neighbours": {"Ba1": "6 H (4 at 2.67 and 2 at 2.77 Å) and 3 I (2 at 3.85 and 1 at 3.90 Å)", "Ba2": "7 H at 2.60 to 2.83 Å, 1 Ba at 3.61 Å and 2 I at 3.62 Å", "H1": "2 H at 2.82 Å and 4 Ba at 2.83 Å", "H2": "4 Ba (1 at 2.64, 2 at 2.71 and 1 at 2.77 Å)", "H3": "4 Ba (1 at 2.60, 2 at 2.67 and 1 at 2.68 Å)", "I": "7 Ba (4 at 3.62, 2 at 3.85 and 1 at 3.90 Å)"}, "lowest_mixture_of_other_formulas": [{"formula": "Ba2H3I", "space_group": "P-3m1", "share_of_atoms": 0.667, "formation_energy_eV_per_atom": -1.057, "structure_is_from": "the Materials Project"}, {"formula": "BaH2", "space_group": "Pnma", "share_of_atoms": 0.333, "formation_energy_eV_per_atom": -0.637, "structure_is_from": "the Materials Project"}], "energy_above_that_mixture_meV_per_atom": 11}, "notes_on_the_results": {"notes": ["Through its 6 H and 3 I, Ba1 shares faces with 4 Ba, edges with 8 Ba, and corners with 8 Ba. Through its 7 H and 2 I, Ba2 shares faces with 4 Ba, edges with 7 Ba, and corners with 6 Ba.", "The relaxed crystal is itself among the listed phases, one from Alexandria.", "No moments survive from a start with parallel spins.", "The band gap is indirect, from the zone-boundary point k = (0, 1, 0) to a point near k = (0.3, 0.02, 0.01). The least direct gap lies at the zone-boundary point k = (0, 1, 0). Here k is in the reciprocal axes of the conventional cell."]}, "run_times": {"relaxation_and_ground_state": ["The learned potential PET-MAD, first guess at the structure, which DFT may not use (18 atoms): 40 s on 4 vCPUs (Intel Xeon).", "r²SCAN single point, 3 runs (18 atoms): from 7 s (20 k-points) to 16 s (96 k-points) on 4 vCPUs (AMD EPYC), summing to 33 s.", "r²SCAN relaxation (18 atoms, 24 k-points, 5 steps): 17 s on 4 vCPUs (AMD EPYC).", "r²SCAN single point with band energies, 2 runs (18 atoms, 24 k-points): 6 s (bands at 30 k-points) and 11 s (bands at 57 k-points) on 16 vCPUs (AMD EPYC).", "r²SCAN single point with band energies (18 atoms, 24 k-points, bands at 17 k-points): 13 s on 4 vCPUs (AMD EPYC).", "r²SCAN+SOC single point with band energies (18 atoms, 20 k-points, bands at 11 k-points): 11 s on 16 vCPUs (AMD EPYC).", "Together these used 14 vCPU-minutes."]}}